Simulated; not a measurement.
{"formula": "VRu", "space_group": "Pm-3m", "property": "phonon-limited electrical resistivity", "method": {"name": "An attempt at harmonic phonons and their coupling to each spin's electrons by linear response in PBEsol, without spin–orbit coupling", "program": "dft", "known_error": "It leaves out magnons and disorder of the spins, and in our tests it gave 0.24 to 0.79 times the measured resistivities of seven magnets that are ordered at 300 K, and Fe's current a polarisation of 21%, against 77% measured in a film (arXiv:2412.20531)."}, "notes": ["It's in PBEsol since we don't run r²SCAN's linear response on magnets.", "The remaining notes are on the crystal's structure and ground state.", "A real form can lie above another if it is made at high pressure or temperature. DFT can also misrank two forms, as r²SCAN puts rutile above anatase, and hcp Co above bcc.", "r²SCAN can give a metal moments that are too large, or that the real one lacks, and can choose the wrong order."], "structure": {"cell": {"a": 2.996}, "sites": [["V", "1a", 0, 0, 0], ["Ru", "1b", 0.5, 0.5, 0.5]], "relaxed_in": "r²SCAN", "starting_structure": "a measured one from the Crystallography Open Database"}, "values": {"resistivity_300K_microohm_cm": null}, "ground_state": {"method": "r²SCAN", "program": "dft", "energy_above_hull_meV_per_atom": 17, "magnetic_order": "ferromagnetic"}, "notes_on_the_results": {"notes": ["No value is given. PBEsol loses its moments, so the response would be of another state than the ground state's. Either state may be the real one.", "The remaining notes are on the crystal's structure and ground state.", "The crystal's relaxation began in space group P4/mmm with 2 atoms in the primitive cell, and ended within 0.03 Å of the higher symmetry of space group Pm-3m.", "Another structure of this formula, one from OQMD in space group Pmma, lies 6 meV per atom below the crystal."]}, "run_times": {"this_property": ["PBEsol single point (2 atoms, 320 k-points, spin-polarised): 5 s on 4 vCPUs (Intel Xeon).", "PBEsol relaxation, 3 runs (2 atoms): from 23 s (7,680 k-points, 5 steps) to 30 s (7,680 k-points, spin-polarised, 2 steps) on 4 vCPUs (Intel Xeon), summing to 80 s.", "Together these used 5.7 vCPU-minutes."]}}